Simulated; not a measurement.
{"formula": "Rb2GaWF6", "space_group": "Fm-3m", "property": "magnetocrystalline anisotropy and orbital moments", "method": {"name": "r²SCAN with spin–orbit coupling, in the projected form, by second variation", "program": "dft", "known_error": "On insulators with first-row d³ or high-spin d⁵ ions in our tests, it missed the measured anisotropy by up to 0.35 meV per magnetic atom. On eight of those in the DFT code, second variation missed by up to 0.13 meV, which was half of that crystal's measured value, and gave the wrong sign for one with a tiny anisotropy. r²SCAN has no unique form for spins that can tilt. On 60 random magnets with small cells, in the DFT code but with older PAW data and coarser k-meshes, the spin–orbit part in its multicollinear form, which we trust less, differed from the projected form's by a median of 21%, and had the other sign for 6. In the projected form, second variation came within 10% of self-consistent runs for 56 of the 58 of those that had both."}, "notes": ["These values belong to the calculated collinear order, which may well not be the real one, and another order would have others.", "In the calculated order, spins are opposed in half of the W–W pairs at 6.39 Å and in all at 9.03 Å. The real crystal's pattern can be another.", "With so heavy an element, second variation can be a third off a self-consistent result.", "With 4d and 5d ions we have set three insulators against measurements, whose sizes are uncertain by a factor of two or three. For SrRu₂O₆ and NaOsO₃ r²SCAN gave the measured easy axis, but a smaller size, by up to about five times, or fifteen with canting left out. For (NH₄)₂ReF₆, with rubidium standing in for its ammonium, it gave about twice the size that a powder's susceptibility suggests, and the other sign.", "The anisotropy is for 0 K, and includes the dipolar energy. We haven't tested the orbital moments against measurements.", "The remaining notes are on the crystal's structure and ground state.", "The gap in r²SCAN+U may be too narrow, but a U on Mo or W can also open a gap in a crystal that is really a metal.", "The magnetic orders were compared without spin–orbit coupling, which is strong on W, and can change which is lowest.", "r²SCAN+U can choose the wrong magnetic order, or give one to a crystal that really has none."], "caution": "The crystal's structure or ground state is in some doubt; see the notes after the results.", "structure": {"cell": {"a": 9.032}, "sites": [["Rb", "8c", 0.25, 0.25, 0.25], ["Ga", "4a", 0, 0, 0], ["W", "4b", 0.5, 0.5, 0.5], ["F", "24e", 0.2705, 0, 0]], "relaxed_in": "r²SCAN+U (U = 3 eV on W)", "starting_structure": "a calculated one from the Alexandria database"}, "values": {"anisotropy_constant_MJ_per_m3": -0.0005, "anisotropy_energy_meV_per_magnetic_atom": -0.0006, "easy_plane_at_right_angles_to": "[1 1 −1]", "direction_is_clear_of_the_known_error": false, "orbital_moments_μB": {"spins along [1 1 −1]": {"W": -0.228, "F": 0.004}, "spins along [1 −1 0]": {"W": -0.227, "F": 0.004}}}, "ground_state": {"method": "r²SCAN+U", "program": "dft", "energy_above_hull_meV_per_atom": 260, "magnetic_order": "antiferromagnetic", "kind_of_order_is_decided_in_this_method": false}, "notes_on_the_results": {"notes": ["Spin–orbit coupling is added to the collinear state by second variation. In r²SCAN the spin moments within atomic spheres are W ±1.48, F ±0.04 μB. This calculation leaves out the U, so its moments and gap differ from the ground state's. Without spin–orbit coupling, and on a rough k-mesh, the gap is about 2.4 eV.", "The spins come out lying in the plane at right angles to [1 1 −1]. Along [1 1 −1] they cost 0.0006 meV per magnetic atom more, so K = −0.0005 MJ/m³, to within about 0.0003 from the k-points and their smearing. K is too near its error, so which direction is easier isn't settled. The order has less symmetry than the crystal, and this is for the domain whose spins are reversed by the shortest step along [110] and kept by that along [011].", "In meV per magnetic atom, the energy along [1 −1 0] less that along [1 1 −1] is made of +0.0137 from spin–orbit coupling in second variation and −0.0143 from the dipolar fields between the atoms (without a sample's shape). Half the change in each element's spin–orbit energy is Rb −0.0008, Ga +0.0018, W +0.0517, F −0.0009. That splits what two elements cause together equally between them, and would add up to the first part if second order were exact. Here the shares add up to +0.0518, which is far from it, so they are at best a rough guide to which element causes the anisotropy.", "Orbital moments are means over a site's atoms, projected on orthogonalised (Löwdin) atomic orbitals, in second variation, and positive where parallel to the atom's spin.", "The dipolar part is summed over the spin density of the run without spin–orbit coupling. It leaves out each atom's field on itself, taking an atom to be all the points that lie nearest to it.", "In its projected form, r²SCAN sees the spin density only along the direction that is being tested, so a tilt of the spins away from that direction has no exchange field.", "By the DFT code's own check, second variation's spin–orbit part may be off even in sign, through terms of higher order in the coupling or too coarse a k-mesh.", "The finest k-mesh has 288 points, with a smearing of 0.05 eV. The directions are compared by their free energies at that smearing. The PAW data and the cutoff, of 627 eV, are the defaults of the DFT code.", "The remaining notes are on the crystal's structure and ground state.", "The lowest calculated mixture of competing phases rests on the fitted energy of W, with which that metal's compounds are usually off by 0.1 eV for each of its atoms, and seldom by over 0.3. Alloys and other metal-rich compounds of W are left out in r²SCAN+U, and one of them might lower the mixture.", "The magnetic order is undecided, since the lowest states are too close to rank with confidence.", "The gap depends on the order: in r²SCAN+U and on the same k-points, another state, with a net moment of 3.0 μB per formula unit, has a gap that is 0.10 eV narrower."]}, "run_times": {"this_property": ["r²SCAN single point (20 atoms, 36 k-points, spin-polarised): 16 s on 4 vCPUs (Intel Xeon).", "NumPy and SciPy, dipolar sum over the spin density: 15 s on 4 vCPUs (Intel Xeon).", "r²SCAN single point with force-theorem magnetic anisotropy, continued from the converged state, 2 runs (20 atoms, 36 k-points, spin-polarised): 56 s and 2.3 min (288-point k-mesh for the non-self-consistent bands) on 4 vCPUs (Intel Xeon).", "Together these used 15 vCPU-minutes."]}}